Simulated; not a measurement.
{"formula": "Pd", "space_group": "Fm-3m", "property": "phonon-limited electrical resistivity", "method": {"name": "An attempt at harmonic phonons and their coupling to the electrons by linear response in r²SCAN, without spin–orbit coupling, and then at the Boltzmann equation, whose result our own script scales to the converged plasma energy", "program": "dft", "known_error": "In our tests it gave 0.8 to 1.4 times the measured resistivities of 15 elements, and over twice that of Cd."}, "notes": ["Spin fluctuations are left out, and if they are strong here they would add to the resistivity."], "caution": "Some of these results are doubtful; see the notes after them.", "values": {"resistivity_300K_microohm_cm": null}, "structure": {"cell": {"a": 3.912}, "sites": [["Pd", "4a", 0, 0, 0]], "relaxed_in": "r²SCAN", "starting_structure": "a measured one from the Crystallography Open Database"}, "measured": ["The measured resistivity is 10.54 μΩ cm, at 293 K (quoted by Wikipedia).", "A measured resistivity includes scattering by defects, and in a magnet by spins."], "ground_state": {"method": "r²SCAN", "program": "dft", "energy_above_hull_meV_per_atom": 0, "magnetic_order": "ferromagnetic"}, "notes_on_the_results": {"notes": ["No value is given. The ground state has moments, which a run in PBEsol didn't keep, and this calculation is of the crystal without them.", "The run's numbers follow all the same. They may be far off.", "The DFT code relaxed the crystal again in r²SCAN, where its volume is 0.3% smaller. Linear response gave its harmonic phonons and their coupling to the electrons, on a mesh that stands for a supercell 14 Å wide. The electrons' smearing of 0.4 eV, with which the phonons were calculated, can hide a weak charge-density wave.", "By the Boltzmann equation, phonons give a perfect crystal 9.43 μΩ cm at 300 K.", "Carriers, in r²SCAN: a plasma energy of 7.31 eV, 2.40 states per eV per atom at the Fermi level, and a root mean square speed of 0.36 × 10⁶ m/s.", "Scattering: λ = 0.38, and λ_tr = 0.48 with each collision counted by how much it turns the current. Half of λ_tr comes from phonons under 15.3 meV. The lifetime, by Drude's formula, is 9.71 fs.", "In μΩ cm, the resistivity is 1207 λ_tr over the square of the plasma energy in eV, times 0.97 for how fully 300 K excites the phonons, and times 0.90 for the rest: the current favours the states that scatter least, and the bands change within kT of the Fermi level. With only the temperature and the phonons' excitation changed, as in Ziman's formula, it rises by 0.355% per K at 300 K, and falls to 1.6 μΩ cm at 77 K, where that formula errs high.", "The mean free path, weighted by the current, is 7.84 nm. A square wire 8 nm wide would have 17.8 μΩ cm, if its walls scatter every electron diffusely.", "By Drude's formula, the resistivity is scaled from the plasma energy on the Fermi surface's mesh to the converged one. The mean free path isn't scaled, and its change with the mesh isn't given. With an eighth of the points on the mesh for the Fermi surface, the resistivity comes out within 1%, and the wire's differs by 1%. The full mesh's density of states is within 3% of the converged one. The phonons' own mesh wasn't refined. The phonons were calculated directly at none of the wavevectors that would double the primitive cell, so an instability there could be missed.", "The remaining notes are on the crystal's structure and ground state.", "Learned potentials relaxed some other structures of this formula and put them higher, and DFT didn't calculate them, so one may still be lower.", "DFT often gives a metal weak moments that the real one lacks, so this one's may not be real."]}, "run_times": {"this_property": ["r²SCAN single point (1 atom, 8×8×8 k-mesh): 1 s on 4 vCPUs (Intel Xeon 6975P-C).", "r²SCAN relaxation, 2 runs (1 atom, 4 steps): 4 s (18×18×18 k-mesh) and 7 s (24×24×24 k-mesh) on 4 vCPUs (Intel Xeon).", "r²SCAN DFPT electron–phonon coupling with its ground state, Boltzmann resistivity and Eliashberg equations (1 atom, 15×15×15 k-mesh, 5×5×5 q-mesh, 42×42×42 fine k- and q-mesh): 25 min on 16 vCPUs (Intel Xeon).", "Together these used 6.6 vCPU-hours."]}}